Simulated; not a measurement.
{"formula": "In2TeSe4", "space_group": "I4/m", "property": "spin–orbit splittings at the band edges", "method": {"name": "r²SCAN with spin–orbit coupling", "program": "dft", "known_error": "In our tests on 11 semiconductors with no atom heavier than tellurium, r²SCAN's split-off energies were typically 5% under the measured ones (in Carrier and Wei, arXiv:cond-mat/0403409), while its gaps are usually too narrow, and its spin splittings have had only one test against measurement (Sakano et al., arXiv:1205.3005)."}, "notes": ["The bands, and so the gap, were made self-consistent with spin–orbit coupling, with no atom moved.", "The crystal has an inversion, which with time reversal keeps every level twofold, so no band's spins are split.", "Coordinates of k are in the reciprocal axes of the conventional cell.", "The remaining notes are on the crystal's structure and ground state.", "The gap in r²SCAN+rVV10 is typically 20 to 30% too narrow, by our tests."], "structure": {"cell": {"a": 7.566, "c": 6.967}, "sites": [["In", "4d", 0, 0.5, 0.25], ["Te", "2a", 0, 0, 0], ["Se", "8h", 0.1891, 0.3236, 0]], "relaxed_in": "r²SCAN+rVV10", "starting_structure": "a calculated one from the Alexandria database"}, "values": {"r²SCAN_gap_without_the_coupling_eV": 1.64, "r²SCAN_gap_with_the_coupling_eV": 1.65, "valence_top_at": "near k = (0.5, 0.5, 0.28)", "conduction_bottom_at": "near k = (0.26, 0.14, 0)", "valence_spin_splitting_meV": 0, "valence_spin_splitting_coefficient_α_eV_Å": 0, "conduction_spin_splitting_meV": 0, "conduction_spin_splitting_coefficient_α_eV_Å": 0}, "ground_state": {"method": "r²SCAN+rVV10", "program": "dft", "energy_above_hull_meV_per_atom": 0, "magnetic_order": "none"}, "notes_on_the_results": {"notes": ["Without the coupling, neither edge is a threefold level that lies clear of the other bands, so no split-off energy is given."]}, "run_times": {"this_property": ["r²SCAN single point, 2 runs (7 atoms): 4 s (45 k-points) and 10 s (192 k-points) on 4 vCPUs.", "r²SCAN single point with band energies, 4 runs (7 atoms, 45 k-points): from 7 s (bands at 43 k-points) to 19 s (bands at 60 k-points) on 4 vCPUs, summing to 42 s.", "r²SCAN+SOC single point with band energies (7 atoms, 45 k-points, with a search for the band edges): 2.9 min on 16 vCPUs (Intel Xeon).", "Together these used 50 vCPU-minutes."]}}